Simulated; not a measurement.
{"formula": "Y3CoGa5", "space_group": "P-62m", "property": "magnetic ground state among collinear orders", "method": {"name": "r²SCAN", "program": "dft", "known_error": "On metals of V to Ni other than oxides and halides in our tests, it told rightly whether a magnet has a net moment or is an antiferromagnet in 82 of 96, made strong magnets' net moments 14% too large on average, and gave moments to 13 of 22 that have no magnetic order. Its competing phases and elements may have used any of our builds. Put on one zero, their energies agreed within 0.13 meV per atom in nine of ten, but about one magnetic run in fifty ended in another state."}, "notes": ["r²SCAN puts the magnetic metals Cr, Fe and Co too low in energy beside many of their compounds, so one that has been made can seem unstable, most of all where that element is among its competing phases."], "values": {"magnetic_order": "none", "kind_of_order_is_decided_in_this_method": true, "net_moment_μB_per_formula_unit": 0.0}, "structure": {"cell": {"a": 6.864, "c": 4.216}, "sites": [["Y", "3f", 0.4002, 0, 0], ["Co", "1a", 0, 0, 0], ["Ga", "2d", "1/3", "2/3", 0.5], ["Ga", "3g", 0.7698, 0, 0.5]], "relaxed_in": "r²SCAN", "starting_structure": "a calculated one from the Open Quantum Materials Database"}, "ground_state": {"method": "r²SCAN", "program": "dft", "energy_above_hull_meV_per_atom": 26}, "notes_on_the_results": {"notes": ["No lower state came from starting with parallel or opposed spins."]}}